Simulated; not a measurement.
{"formula": "Pd6PtSn12", "space_group": "R-3", "property": "electric field gradients and quadrupole couplings", "method": {"name": "r²SCAN", "program": "dft", "known_error": "These runs use's own PAW data, which differ from the ground state's."}, "notes": ["The gradients are for atoms at rest. Vzz is the tensor's principal value of largest size. A site's number counts its element's sites in the structure's order.", "Spin–orbit coupling is left out, which can move the gradients at and beside Pt and Sn. In our tests it moved some heavy elements' by next to nothing, and Bi's in Bi₂Se₃ by over half.", "We haven't compared a gradient at Pt with measurement, so the known error doesn't cover it."], "caution": "Some of these results are doubtful; see the notes after them.", "structure": {"cell": {"a": 11.852, "c": 11.083}, "sites": [["Pd", "18f", 0.0507, 0.254, 0.6562], ["Pt", "3a", 0, 0, 0], ["Sn", "18f", 0.042, 0.2254, 0.4043], ["Sn", "18f", 0.045, 0.2229, 0.8969]], "relaxed_in": "r²SCAN", "starting_structure": "a calculated one from the Alexandria database"}, "values": {"sites": {"Pd": {"Vzz_1e21_V_per_m2": null}, "Pt": {"Vzz_1e21_V_per_m2": 3.36, "asymmetry": 0.0, "Vzz_axis": "along c"}, "Sn1": {"Vzz_1e21_V_per_m2": -6.32, "asymmetry": 0.56}, "Sn2": {"Vzz_1e21_V_per_m2": -8.63, "asymmetry": 0.91}}}, "ground_state": {"method": "r²SCAN", "program": "dft", "energy_above_hull_meV_per_atom": 69, "magnetic_order": "none"}, "notes_on_the_results": {"notes": ["In 10²¹ V/m², Vzz comes out as +1.15 (asymmetry 0.41) at Pd. That isn't given as a value, since it changes much with the k-points.", "By Löwdin's projections in the DFT code, Pt's d orbitals hold 9.06 electrons, and dxy + dx²−y² − (dxz + dyz)/2 − dz² is −0.12, with z along the axis of Vzz. These counts move charge from anions to cations, so they compare only between sites with like neighbours, and to about 0.03 electron. A positive imbalance makes Vzz more positive, but uneven p orbitals, which aren't counted, often outweigh it.", "The gradient at Pt is what is left of large parts that cancel.", "At Sn1 and Sn2, a coarser mesh of k-points may change the gradient by up to a quarter, or by 0.04 × 10²¹ V/m² where it is small.", "Where the asymmetry is near 1, Vzz's sign and axis say little."]}, "run_times": {"this_property": ["r²SCAN single point with electric field gradients (19 atoms, 8×8×8 k-mesh): 1.7 min on 16 vCPUs (Intel Xeon).", "r²SCAN single point with electric field gradients on a coarser k-mesh as a check (19 atoms, 250 k-points): 2.3 min on 4 vCPUs (Intel Xeon).", "r²SCAN single point (19 atoms, 250 k-points): 35 s on 16 vCPUs (Intel Xeon).", "Together these used 46 vCPU-minutes."]}}